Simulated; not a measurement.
{"formula": "Cd4Te3Se", "space_group": "Pmm2", "property": "point defect", "of": {"defect": "N on Se's site"}, "method": {"name": "HSE06 supercell at one k-point, with the atoms held where r²SCAN+rVV10 left them after a search in PBEsol, and corrected for its size", "program": "VASP 6.6.1, with our DFT code for the band gap and the permittivities, and pydefect 0.10.1 for the correction", "known_error": "Only two deep acceptors' levels were checked, which were 0.06 and 0.13 eV deeper than measured."}, "notes": ["Charges from +3 to −1 were calculated, in a supercell of 48 atoms whose images lie 11.1 Å apart. There, at one mean-value k-point, away from Γ, VASP relaxed 15 defect structures with PBEsol, and then, with r²SCAN+rVV10, the best at each charge that the defect held. A relaxation stops, often at its first step in the second functional, once it is predicted to gain under 4 meV more in the first or 8 meV in the second, and that gain is counted. One that runs out of steps may have up to 50 meV left. The size correction (after Kumagai and Oba) uses a static permittivity of 10.4 to 10.5 by axis.", "Only the nearest neighbours are listed, so longer bonds may be left out.", "A shallow level's depth isn't the hybrid's own, since the model takes its mass and permittivity from the study in r²SCAN.", "The remaining notes are on the crystal's structure and ground state.", "Without spin–orbit coupling, a narrow gap in r²SCAN+rVV10 of a compound of Sb, Te, Hg or Tl can be too wide as well as too narrow.", "With spin–orbit coupling a gap in r²SCAN+rVV10 is usually too narrow, so it needn't be nearer the real one than the gap without."], "caution": "Some of these results are doubtful; see the notes after them.", "structure": {"cell": {"a": 4.538, "b": 9.084, "c": 6.394}, "sites": [["Cd", "1a", 0, 0, 0], ["Cd", "1b", 0, 0.5, 0.0353], ["Cd", "2h", 0.5, 0.2618, 0.5], ["Te", "1c", 0.5, 0, 0.2603], ["Te", "2g", 0, 0.2581, 0.7595], ["Se", "1d", 0.5, 0.5, 0.2581]], "relaxed_in": "r²SCAN+rVV10", "starting_structure": "a calculated one from the Materials Project"}, "values": {"host_band_gap_eV": 1.39, "stable_charges": [0, -1], "transition_levels": [{"charges": "0/-1", "above_valence_band_eV": 0.04, "below_conduction_band_eV": 1.35, "kind": "shallow acceptor"}]}, "ground_state": {"method": "r²SCAN+rVV10", "program": "our DFT code", "energy_above_hull_meV_per_atom": 8, "magnetic_order": "none"}, "notes_on_the_results": {"notes": ["VASP then ran HSE06 on two of the defect's structures and on the perfect cell, with the atoms held. Those are the states that were stable in r²SCAN or might become so, and the hybrid hasn't tested any other charge. The valence-band top is the perfect cell's highest level, moved by r²SCAN's step from its k-point to the true top, and the gap of 1.4 eV is HSE06's by our DFT code. These values leave out spin–orbit coupling, which narrows the ground state's gap by 0.21 eV.", "As the Fermi level rises through the gap, the defect's charge goes from 0 to −1. (0/−1) is shallow: no deeper state of its hole was found, and a hydrogen-like model with a calculated band mass of 0.33 free-electron masses binds it by roughly 0.041 eV. No positive state was found to be stable in the gap.", "Counting from the valence-band top, the study from r²SCAN+rVV10's energies, in the same gap, has (0/−1) shallow, about 0.041 eV from the valence-band top by a hydrogen-like model.", "At a charge of −1, it has 4 Cd at 2.19 Å, where Se had 4 Cd at 2.67 Å.", "In HSE06 some of the charge is in a band at a charge of 0, so that state is left out.", "These further numbers aren't settled. A state at a charge of 0 isn't counted, since some of the charge is in a band. If it is counted, then by HSE06's own states, at 0 and −1, (0/−1) lies 0.03 eV above the valence-band top. The energy of so spread a hole depends on the cell. At its one k-point, the perfect crystal's highest filled level lies 0.23 eV below the valence-band top, and the hole gains up to 0.08 eV by exchange with itself."]}, "run_times": {"this_property": ["Our DFT code, r²SCAN single point, 2 runs (8 atoms): 12 s (36 k-points) and 19 s (140 k-points) on 4 vCPUs.", "Our DFT code, r²SCAN single point with band energies, 3 runs (8 atoms): from 8 s (36 k-points, bands at 4 k-points) to 22 s (36 k-points, bands at 78 k-points) on 4 vCPUs, summing to 50 s.", "Our DFT code, HSE06 single point with band energies (8 atoms, 72 k-points, bands at 1 k-point): 98 s on 16 vCPUs (AMD EPYC).", "Our DFT code, r²SCAN DFPT Γ-point phonons, permittivity and Born charges with their ground state (8 atoms, 96 k-points, 350-point k-mesh for the density and further k-points of its own for the field's response): 18 min on 4 vCPUs (Intel Xeon 6975P-C).", "pydefect, finite-size charge corrections, 25 runs: 2 to 3 s each on 4 vCPUs, summing to 56 s.", "Its runs, timed or not, include those on the perfect crystal, and the semilocal search for the defect's structures."]}}